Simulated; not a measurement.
{"formula": "Ca6AuN", "space_group": "C2/m", "property": "plasma frequency and Fermi velocity", "method": {"name": "r²SCAN+rVV10", "program": "The DFT code and BoltzTraP2 26.3.1", "known_error": "In our tests on 28 metals, its plasma frequencies missed the measured ones by 13% in the median and were mostly too high, most of all in the magnets Fe and FeSn, at 1.7 and 2.6 times the measured."}, "notes": ["BoltzTraP2 interpolated the bands from 1772 irreducible k-points. The sums over the Fermi surface are at 300 K, without spin–orbit coupling. The plasma frequency is Drude's, unscreened. All electrons are taken to have one mean free path λ, which isn't calculated. Correlations that make electrons heavier are left out.", "These are the figures of the magnetic order that is given, and can change much with that order."], "caution": "The crystal's structure or ground state is in some doubt; see the notes after the results.", "structure": {"cell": {"a": 6.884, "b": 11.324, "c": 6.582, "beta": 105.88}, "sites": [["Ca", "4i", 0.2487, 0, 0.6967], ["Ca", "8j", 0.1898, 0.3468, 0.7381], ["Au", "2a", 0, 0, 0], ["N", "2d", 0, 0.5, 0.5]], "relaxed_in": "r²SCAN+rVV10", "starting_structure": "a calculated one from the Alexandria database"}, "values": {"plasma_frequency_eV": 2.58, "rms_fermi_velocity_1e5_m_per_s": 3.56, "resistivity_times_mean_free_path_1e-16_ohm_m2": 27.9, "lowest_plasma_frequency_eV": 2.3, "highest_plasma_frequency_eV": 2.92, "resistivity_times_mean_free_path_along_best_axis_1e-16_ohm_m2": 21.9, "resistivity_times_mean_free_path_along_worst_axis_1e-16_ohm_m2": 34.3, "spin_polarisation_of_current_percent": 2}, "ground_state": {"method": "r²SCAN+rVV10", "program": "dft", "energy_above_hull_meV_per_atom": 79, "magnetic_order": "ferromagnetic", "kind_of_order_is_decided_in_this_method": false}, "notes_on_the_results": {"notes": ["The plasma frequency is 2.92 eV at 13° from c, 2.50 at 13° from the normal to the bc plane and 2.30 along b, with a root mean square of 2.58.", "The resistivity times λ is 21.9 × 10⁻¹⁶ Ω m² at 14° from c, 30.6 at 14° from the normal to the bc plane and 34.3 along b, with a harmonic mean of 27.9.", "The mean plasma frequency is 1.84 eV for the majority spin and 1.81 eV for the minority spin, which add in squares. In these sums the two spins have 0.34 and 0.28 states per eV and atom, with root-mean-square velocities of 3.44 and 3.70 × 10⁵ m/s. With one relaxation time, the current's spin polarisation is 2%, in favour of the majority spin.", "The remaining notes are on the crystal's structure and ground state.", "The magnetic order is undecided, since no order with opposed spins was tried. DFT often gives a metal weak moments that the real one lacks, so this one's may not be real."]}, "run_times": {"this_property": ["r²SCAN+rVV10 single point with band energies, 8 runs (8 atoms, 392 k-points, spin-polarised): from 61 s to 2.0 min (both of those: bands at 320 k-points) on 16 vCPUs (Intel Xeon), summing to 11 min.", "BoltzTraP2, band interpolation and Boltzmann transport, 4 runs (8 atoms, 11 bands): from 3 s (94 irreducible k-points) to 16 s (1,772 irreducible k-points) on 4 vCPUs (AMD EPYC), summing to 27 s.", "Together these used 3.0 vCPU-hours."]}}